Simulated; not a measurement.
{"step": "CCCHCHCC* → CCHCHCC* + C*", "face": "Mo(110)", "about": "Part of a network of reactions for the thermal atomic layer deposition of Mo on itself. The slab was cut from the crystal at rev-vdW-DF2's lattice (a = 3.149 Å), and is 6.7 Å thick, with its lowest 50% of atoms held. In rev-vdW-DF2's tests of this slab with Cl, CO and an adatom, a finer k-mesh than the energies' moved an energy of adsorption by up to 0.03 eV (1.5%), a wider cell (where the site was the same) by 0.02 eV (0.8%), and more held layers by 0.02 eV (0.9%), where the percentages are of those energies' mean size. ", "method": "Plane-wave PAW DFT in our DFT code. rev-vdW-DF2 made the structures and vibrations, from starts that learned potentials proposed, and r²SCAN+rVV10, optB88-vdW and RPBE are single points on those structures. optB88-vdW is close kin to rev-vdW-DF2, so their agreement shows little, and RPBE has no dispersion, so it binds large fragments too weakly. A star marks what is adsorbed. Each fragment is alone in its cell on a clean face, where a film that grows is crowded and rough. Energies are electronic, with no zero-point energy unless they say so. The slab is Mo64, with its lowest 32 atoms held, in a cell of 1.12 nm² by 22.5 Å, with a dipole correction. Its k-mesh is 2×2 shifted for structures and 3×3 for energies, which are extrapolated from a Gaussian smearing of 0.2 eV. Each energy had a search for lower electronic states. rev-vdW-DF2's also tested for a magnet, and the other methods have spin only where it found one. Wavenumbers are with the slab held still, so by the reduced mass the stretch of a bond to one of its atoms is too low, by up to about half where that atom is much the lighter. Reactants and products are each at their lowest found, and apart, from runs that aren't among those timed here. Atoms count as bonded within 1.22 times the sum of their covalent radii plus 0.1 Å, and hollows of different stacking aren't told apart.", "search": "The learned potential PET-MAD began 18 scans and 40 guesses with the bonds half made, and refined the lowest, which it also tried at 24 other places. Another learned potential climbed from 32 copies of the lowest tops. DFT tried 2 of the lowest paths, and a lower one may exist. Moves between sites and conformers are taken to be faster than the step. One calculator jumped between all these structures, which is the likely cause of any warning on its trajectory's energy.", "known_errors": ["Against 15 barriers of small molecules on Ru, Rh, Ir and NiAl, derived from measurements (three are those of functionals that match molecular beams, one of them RPBE), the mean absolute error was 0.41 eV (46% of the mean size) in rev-vdW-DF2, 0.50 (55%) in r²SCAN+rVV10, 0.35 (39%) in optB88-vdW and 0.16 (18%) in RPBE. On average rev-vdW-DF2 put the 7 from the gas 0.56 eV (77%) too low, the 5 splittings on the surface 0.29 eV (31%) too low and the 3 recombinations 0.28 eV (22%) too high. In rev-vdW-DF2, 29 differences between them of over 0.2 eV (0.87 on average) were 58% off, and 86% had the right sign. So rev-vdW-DF2 missed our pass mark (0.2 eV and 25%, with differences under 50% off and 85% right in sign). RPBE met it. Trends between faces are barely tested. No measured case had a halogen, a precursor or a large ligand, or was on Mo or a silicide.", "A random 162 steps were searched again on PET-MAD alone, about three times as hard and from another seed. In rev-vdW-DF2 its top was over 0.1 eV lower (about 14% of a typical barrier) in 24, and that much higher in 11. Only 10 of the lower ones were converged saddles that lead to the products, and those were at most 0.5 eV lower.", "As a test of the program alone, VASP made r²SCAN+rVV10 single points on the same structures for 1099 steps of smaller fragments without spin. Its barriers differed from our DFT code's by a mean 0.004 eV (0.6% of their mean size), and by at most 0.03."], "outcome": "The top is a saddle that was converged on DFT's forces, with a negative curvature along its mode. DFT relaxations from its two sides gave the structures before and after it. Those could stop at 0.05 eV/Å, so either may be a shelf and no true minimum.", "top_above_the_reactants_eV": {"rev-vdW-DF2": 1.1, "r²SCAN+rVV10": 1.08, "optB88-vdW": 1.14, "RPBE": 1.23, "range": "0.15 eV, 13% of their mean size (0.06 eV without RPBE)"}, "reaction_energy_eV": {"rev-vdW-DF2": -0.12, "r²SCAN+rVV10": -0.19, "optB88-vdW": -0.08, "RPBE": 0.11, "range": "0.30 eV, 240% of their mean size (0.11 eV without RPBE)", "signs": "differ, but only by RPBE's"}, "rates": {"about": "By transition-state theory, at kT/h over the highest in free energy of the top and the two sides, with no tunnelling, diffusion or count of equivalent paths. Where two fragments meet, a constant is per site, and is to be multiplied by both coverages. The adsorbate's atoms vibrate harmonically on a rigid slab, with imaginary modes and those under 50 cm⁻¹ raised to that, which understates the entropy of what is loosely bound.", "°C": [200, 300, 400], "forward": {"rev-vdW-DF2_zero_point_change_to_the_top_eV": -0.06, "rev-vdW-DF2_prefactor_over_the_top_at_300_°C_per_s": "8.5e+12", "log10_rate_constant_per_s": {"rev-vdW-DF2": [1.7, 3.7, 5.1], "r²SCAN+rVV10": [1.9, 3.9, 5.3], "optB88-vdW": [1.3, 3.4, 4.8], "RPBE": [0.4, 2.6, 4.2], "range": [1.5, 1.3, 1.1], "range_without_RPBE": [0.6, 0.5, 0.5]}}, "backward": {"rev-vdW-DF2_zero_point_change_to_the_top_eV": -0.03, "rev-vdW-DF2_prefactor_over_the_top_at_300_°C_per_s": "8.4e+12", "log10_rate_constant_per_s": {"rev-vdW-DF2": [0.2, 2.4, 4.0], "r²SCAN+rVV10": [-0.3, 2.0, 3.7], "optB88-vdW": [0.2, 2.5, 4.1], "RPBE": [1.3, 3.4, 4.8], "range": [1.6, 1.4, 1.1], "range_without_RPBE": [0.5, 0.5, 0.4]}}}, "in_rev-vdW-DF2": {"apart": {"CCCHCHCC*": "C to 3 Mo (×4)", "C*": "C to 5 Mo", "CCHCHCC*": "C to 3 Mo (×3); C to 1 Mo (×2)"}, "along_the_path": {"before": {"eV_against_the_top_on_the_structures_mesh": -1.07, "parting_C1–C2_Å": 1.41, "bonded": "C to 3 Mo (×4); C to 1 Mo (×2)"}, "top": {"eV_against_the_top_on_the_structures_mesh": 0.0, "parting_C1–C2_Å": 2.17, "bonded": "C to 4 Mo; C to 3 Mo (×3); C to 1 Mo (×2)"}, "after": {"eV_against_the_top_on_the_structures_mesh": -0.51, "parting_C1–C2_Å": 2.89, "bonded": "C to 3 Mo (×4); C to 1 Mo (×2)"}}, "at_the_top": {"bonds_to_the_slab_Å": {"C1–Mo(s)": [1.98, 1.99, 2.46, 2.55], "C2–Mo(s)": [2.01, 2.21, 2.26], "C3–Mo(s)": [2.41], "C5–Mo(s)": [2.42], "C7–Mo(s)": [2.23, 2.24, 2.43], "C8–Mo(s)": [2.02, 2.2, 2.22]}, "own_bonds_Å": {"C2–C3": 1.42, "C3–H4": 1.09, "C3–C5": 1.41, "C5–H6": 1.09, "C5–C7": 1.43, "C7–C8": 1.38}, "bader_charge_e": -2.87, "bader_charges_e": {"C1": -0.95, "C2": -0.68, "C3": -0.07, "H4": 0.07, "C5": -0.05, "H6": 0.07, "C7": -0.52, "C8": -0.73}, "work_function_eV": {"clean": 4.84, "with_it": 4.62}, "d_band_centre_of_the_bonded_atoms_when_clean_eV": -0.21, "largest_move_of_a_slab_atom_Å": 0.21, "wavenumbers_cm-1": "313i 188 208 260 335 365 394 396 417 471 541 553 576 719 794 882 933 1092 1187 1320 1350 1465 3042 3055", "structure_Å": "C1 0.00 0.00 1.21; C2 2.16 0.14 1.44; C3 2.79 0.93 2.44; H4 2.22 1.62 3.07; C5 4.20 0.91 2.54; H6 4.70 1.59 3.23; C7 4.96 0.13 1.62; C8 6.16 -0.51 1.39; Mo(s) -0.83 -1.39 0.07; Mo(s) -1.81 1.24 0.08; Mo(s) 1.87 -1.37 0.14; Mo(s) 0.88 1.31 -0.01; Mo(s) 3.63 1.23 0.20; Mo(s) 4.64 -1.43 0.06; Mo(s) 6.46 1.20 0.05; Mo(s) 7.40 -1.45 0.09"}}, "run_times": ["a search for a fragment's poses with the learned potential PET-MAD (72 atoms): 357 s on 16 vCPUs (AMD EPYC).", "a search for a step's saddles with the learned potential PET-MAD (72 atoms): 354 s on 16 vCPUs (AMD EPYC).", "rev-vdW-DF2 search for a saddle and its ends in our DFT code, with the learned potential PET-MAD choosing the steps (72 atoms): 1,529 s on 16 vCPUs (Intel Xeon).", "rev-vdW-DF2 relaxation of a slab in our DFT code (64 atoms): 29 s on 16 vCPUs (AMD EPYC).", "rev-vdW-DF2 single point on a slab in our DFT code, with a search for lower electronic states, 3 runs (64 to 72 atoms): 19 to 484 s each on 16 vCPUs (AMD EPYC).", "r²SCAN+rVV10 single point on a slab in our DFT code, with a search for lower electronic states, 2 runs (64 to 72 atoms): 123 to 205 s each on 16 vCPUs (AMD EPYC).", "optB88-vdW single point on a slab in our DFT code, with a search for lower electronic states, 2 runs (64 to 72 atoms): 37 to 49 s each on 16 vCPUs (AMD EPYC).", "RPBE single point on a slab in our DFT code, with a search for lower electronic states, 2 runs (64 to 72 atoms): 32 to 37 s each on 16 vCPUs (AMD EPYC).", "searches for saddles and their ends with a learned potential, and not DFT (72 atoms): 20 s on one shared H100.", "rev-vdW-DF2 force constants of an adsorbate by finite differences in our DFT code, 2 runs (72 atoms): 345 to 452 s each on 16 vCPUs (AMD EPYC, Intel Xeon)."]}